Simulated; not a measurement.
{"formula": "NaCeP2Se6", "space_group": "P2_1/c", "property": "the band gap in LAK, TASK, mTASK or HLE17, semilocal stand-ins for a hybrid", "method": {"name": "a meta-GGA made for gaps, starting from the crystal as relaxed in r²SCAN+rVV10", "program": "VASP 6.6.1", "settings": {"functional": "mTASK"}, "run_in": "mTASK", "in_general": "Each meta-GGA is self-consistent on the ground state's structure and magnetic order, without spin–orbit coupling. Against measured gaps, our mean signed errors for s–p semiconductors and for insulators over 4.5 eV were: TASK +0.1 and −0.5 eV, mTASK +0.4 and +0.5, LAK −0.2 and −2.4, HLE17 −0.3 and −1.7, and r²SCAN −0.6 and −2.5. All were low for oxides with empty d shells, and TASK averaged −0.7 in oxides and fluorides. VASP gives the levels, and our own scripts find the band edges. Any check in GPAW calls Libxc through a wrapper of our own for LAK and HLE17, and makes some of its PAW files afresh.", "caveats": ["In an insulator, potentials of this kind put the f levels of Ce too near the Fermi level. So a real gap that involves them usually comes out too small, and is often missing where the shell holds electrons."]}, "notes": ["In an insulator, potentials of this kind put the f levels of Ce too near the Fermi level. So a real gap that involves them usually comes out too small, and is often missing where the shell holds electrons."], "caution": "Some of these results are doubtful; see the notes after them.", "values": {"band_gap_in_mTASK_in_eV": 0.5, "excess_of_the_least_direct_gap_over_the_band_gap_in_mTASK_in_eV": 0}, "structure": {"cell": {"a": 12.112, "b": 7.681, "c": 11.686, "beta": 111.77}, "sites": [["Na", "4e", 0.1426, 0.1097, 0.3767], ["Ce", "4e", 0.3422, 0.6075, 0.5877], ["P", "4e", 0.1918, 0.6125, 0.2465], ["P", "4e", 0.3187, 0.0996, 0.7479], ["Se", "4e", 0.0833, 0.5015, 0.3392], ["Se", "4e", 0.1123, 0.7, 0.0557], ["Se", "4e", 0.2042, 0.2065, 0.1257], ["Se", "4e", 0.3079, 0.6785, 0.8525], ["Se", "4e", 0.4054, 0.1957, 0.9374], ["Se", "4e", 0.4488, 0.5261, 0.183]], "relaxed_in": "r²SCAN+rVV10", "starting_structure": "a measured one from the Crystallography Open Database"}, "notes_on_the_results": {"notes": ["Band gap in mTASK, by VASP, on the structure and in the magnetic order that r²SCAN+rVV10 gave: 0.50 eV, direct, at a point near k = (0.09, 0, −0.2). Both edges belong to the majority spin. Its open shell may be in other orbitals than the ground state's, as it began from a run in r²SCAN that had a gap of 0.38 eV on its own mesh. Here k is in the reciprocal axes of the conventional cell.", "Band gap in r²SCAN+rVV10 itself, by our DFT code in the ground state: 0.98 eV, direct, at the zone-boundary point k = (0.5, 0, 0).", "Moments within atomic spheres in mTASK: Ce 1.02 μB (r²SCAN+rVV10 has 1.00)."], "on_the_method": {"caveats": ["Band gap in mTASK, by VASP, on the structure and in the magnetic order that r²SCAN+rVV10 gave: 0.50 eV, direct, at a point near k = (0.09, 0, −0.2). Both edges belong to the majority spin. Its open shell may be in other orbitals than the ground state's, as it began from a run in r²SCAN that had a gap of 0.38 eV on its own mesh."]}}, "run_times": {"this_calculation": ["VASP, mTASK ground state and band-edge search, including its r²SCAN start (40 atoms, 24 k-points, spin-polarised): 2.4 h on 60 vCPUs (AMD EPYC)."]}}